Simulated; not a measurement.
{"formula": "Cu3MgV4O14", "space_group": "P1", "property": "refractive index and optical absorption", "method": {"name": "r²SCAN by independent particles, moved to HSE06's gap, without excitons, local fields, phonons or spin–orbit coupling", "program": "dft", "known_error": "We have no test on magnets, and in our tests on 54 other crystals with direct gaps over 1.2 eV, it missed the refractive index measured below the gap by 3% on average."}, "notes": ["The onsets share the error of HSE06's gap. In our tests on nine magnetic oxides of copper, HSE06's gap was always wider than the measured one, by 1.4 eV on average.", "Coordinates of k are in the reciprocal axes of the conventional cell.", "The remaining notes are on the crystal's structure and ground state.", "r²SCAN can choose the wrong magnetic order, or give one to a crystal that really has none."], "caution": "Some of these results are doubtful; see the notes after them.", "values": {"refractive_index_at_long_wavelengths": 2.02, "electronic_permittivity": 4.08, "refractive_index_at_589_nm": 2.09, "refractive_index_at_589_nm_by_polarisation": {"at 45° from a": 1.94, "at 43° from b": 2.15, "at 31° from c": 2.16}, "birefringence_at_long_wavelengths": 0.199, "birefringence_at_589_nm": 0.225, "abbe_number": 20, "onset_of_direct_absorption_at_1_per_μm_eV": 3.66, "onset_above_band_gap_eV": 0.17, "onset_of_direct_absorption_at_10_per_μm_eV": 3.86, "direct_absorption_at_589_nm_per_μm": 0, "efficiency_of_an_ideal_solar_cell_0.5_μm_thick_by_direct_absorption_percent": 0.6}, "structure": {"cell": {"a": 5.527, "b": 5.597, "c": 10.099, "alpha": 104.09, "beta": 103.53, "gamma": 92.44}, "sites": [["Cu", "1a", 0, 0, 0], ["Cu", "1a", 0.15, 0.8525, 0.5014], ["Cu", "1a", 0.6239, 0.6094, 0.5285], ["Mg", "1a", 0.7969, 0.4965, 0.0368], ["V", "1a", 0.3793, 0.7779, 0.225], ["V", "1a", 0.3805, 0.6789, 0.7998], ["V", "1a", 0.8403, 0.2293, 0.3022], ["V", "1a", 0.9393, 0.2286, 0.7272], ["O", "1a", 0.0335, 0.0627, 0.3846], ["O", "1a", 0.0856, 0.7641, 0.1162], ["O", "1a", 0.1998, 0.8654, 0.8763], ["O", "1a", 0.2519, 0.3666, 0.7684], ["O", "1a", 0.3759, 0.7174, 0.3856], ["O", "1a", 0.3906, 0.7378, 0.6382], ["O", "1a", 0.5308, 0.077, 0.2566], ["O", "1a", 0.5354, 0.5737, 0.1427], ["O", "1a", 0.6651, 0.7148, 0.9097], ["O", "1a", 0.7506, 0.4035, 0.6487], ["O", "1a", 0.8476, 0.5146, 0.4099], ["O", "1a", 0.8651, 0.2198, 0.8845], ["O", "1a", 0.9222, 0.2493, 0.1499], ["O", "1a", 0.9178, 0.9437, 0.6154]], "relaxed_in": "r²SCAN", "starting_structure": "a calculated one from the Materials Project"}, "ground_state": {"method": "r²SCAN", "program": "dft", "energy_above_hull_meV_per_atom": 4, "magnetic_order": "ferrimagnetic"}, "notes_on_the_results": {"notes": ["Every transition is moved up by 2.23 eV, which makes the least direct gap 3.66 eV, as in HSE06. The band gap in HSE06 is 3.48 eV, and without phonons nothing is absorbed between the two.", "The transition across r²SCAN's least direct gap, at a point near k = (0.1, 0.09, −0.49), is weak: its Kane energy 2|p|²/m is 0.04 eV, as a mean over polarisations. No transition at that point up to 3.0 eV higher has a mean Kane energy of 1 eV.", "The polarisations' onsets lie close together: their spread, from where one reaches 1 per μm to where all do, is 0.07 eV.", "Up to 11 eV, the mean ε₂, smoothed, has peaks of 1.7 at 4.0 eV, 5.8 at 7.3 eV and 3.6 at 10.4 eV.", "The shift exceeds the gap that it corrects, so the strength of the absorption near the edge is uncertain. Where that absorption is strong, the index is uncertain too, even at long wavelengths. In a magnet one shift for all transitions is crude, and those within an ion's own shell, which colour many such crystals, are missing.", "The remaining notes are on the crystal's structure and ground state.", "Without a U, the gap in r²SCAN of a compound with moments on an open d shell can be several times too narrow."]}, "run_times": {"this_property": ["HSE06 single point with band energies (22 atoms, 32 k-points, bands at 6 k-points, spin-polarised): 3.0 min on 16 vCPUs (AMD EPYC).", "r²SCAN single point with independent-particle optics, 2 runs (22 atoms, 192 k-points, spin-polarised): 2.9 min (1 k-point for the optics, 49 empty bands) and 18 min (84 empty bands) on 16 vCPUs (AMD EPYC).", "Together these used 6.4 vCPU-hours."]}}